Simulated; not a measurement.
{"formula": "HfCrIn5", "space_group": "P4/mmm", "property": "magnetic ground state among collinear orders", "method": {"name": "r²SCAN", "program": "dft", "known_error": "On metals of V to Ni other than oxides and halides in our tests, it told rightly whether a magnet has a net moment or is an antiferromagnet in 82 of 96, made strong magnets' net moments 14% too large on average, and gave moments to 13 of 22 that have no magnetic order. Its competing phases and elements may have used any of our builds. Put on one zero, their energies agreed within 0.13 meV per atom in nine of ten, but about one magnetic run in fifty ended in another state."}, "notes": ["The moments are spins alone, and a site's is that within a sphere whose radius is about 0.4 of its atom's shortest bond.", "A label such as In2 counts that element's sites, in the structure's order.", "The values with spin–orbit coupling rest on a further run, with no atom moved and the spins started along c. All the others leave it out.", "r²SCAN puts the magnetic metals Cr, Fe and Co too low in energy beside many of their compounds, so one that has been made can seem unstable, most of all where that element is among its competing phases.", "Plain r²SCAN's moments in the antiferromagnetic metals that we tested were about right where the measured ones are large, but 1 to 2 μB too high where those are about 2 μB or less. Plain r²SCAN also gives moments, small or large, to many metals that have no magnetic order."], "caution": "Some of these results are doubtful; see the notes after them.", "values": {"magnetic_order": "antiferromagnetic", "kind_of_order_is_decided_in_this_method": false, "net_moment_μB_per_formula_unit": 0.0, "site_moments_μB": {"Cr": [3.44, -3.44], "In2": [0.03, -0.03]}, "with_spin_orbit": {"sizes_of_spin_moments_μB": {"Cr": 3.43}}, "without_it_on_the_same_k_points": {"sizes_of_spin_moments_μB": {"Cr": 3.43}}, "list_of_orders": [{"order": "parallel spins", "energy_meV_per_magnetic_atom": 0}, {"order": "the ground state's order (spins opposed in none of the Cr–Cr pairs at 4.61 Å and all at 7.38 Å)", "energy_meV_per_magnetic_atom": 10.3}, {"order": "spins opposed in 1/4 of the Cr–Cr pairs at 4.61 Å and none at 7.38 Å", "energy_meV_per_magnetic_atom": 23}, {"order": "spins opposed in half of the Cr–Cr pairs at 4.61 Å and none at 7.38 Å", "energy_meV_per_magnetic_atom": 89}, {"order": "spins opposed in all of the Cr–Cr pairs at 4.61 Å and none at 7.38 Å", "energy_meV_per_magnetic_atom": 134}]}, "structure": {"cell": {"a": 4.514, "c": 7.661}, "sites": [["Hf", "1a", 0, 0, 0], ["Cr", "1b", 0, 0, 0.5], ["In", "1c", 0.5, 0.5, 0], ["In", "4i", 0, 0.5, 0.2881]], "relaxed_in": "r²SCAN", "starting_structure": "a guess, made by putting other elements into a known structure and scaling its cell"}, "ground_state": {"method": "r²SCAN", "program": "dft", "energy_above_hull_meV_per_atom": 85}, "notes_on_the_results": {"notes": ["By their coarse meshes of k-points, the list's energies can be several meV off.", "The magnetic order is undecided, since the lowest states are too close to rank with confidence. One of them has a net moment of 3.4 μB per formula unit, and the values are for another. Spins are parallel out to 6.38 Å, and opposed in all of the Cr–Cr pairs at 7.66 Å and in all at 8.89 Å. The spins form alternating (001) layers, 7.7 Å apart.", "This is the lowest state found from seven collinear starts. The list's distances and energies, per Cr, are from rougher runs with fewer k-points, on the structure relaxed from parallel spins. With the two compared states relaxed and with the full k-points, this state lies 1.5 meV per Cr below parallel spins. The list leaves out further states, from +176 up.", "This order ends lower than in the list, after a relaxation that strains the crystal by up to 3.7%."]}}